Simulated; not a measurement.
{"formula": "Ta4CoAl", "space_group": "P4/mcc", "property": "plasma frequency and Fermi velocity", "method": {"name": "r²SCAN", "program": "The DFT code and BoltzTraP2 26.3.1", "known_error": "In our tests on 28 metals, its plasma frequencies missed the measured ones by 13% in the median and were mostly too high, most of all in the magnets Fe and FeSn, at 1.7 and 2.6 times the measured."}, "notes": ["BoltzTraP2 interpolated the bands from 684 irreducible k-points. The sums over the Fermi surface are at 300 K, without spin–orbit coupling. The plasma frequency is Drude's, unscreened. All electrons are taken to have one mean free path λ, which isn't calculated. Correlations that make electrons heavier are left out.", "The remaining notes are on the crystal's structure and ground state.", "r²SCAN puts the magnetic metals Cr, Fe and Co too low in energy beside many of their compounds, so one that has been made can seem unstable, most of all where that element is among its competing phases."], "structure": {"cell": {"a": 6.25, "c": 5.023}, "sites": [["Ta", "8m", 0.144, 0.3282, 0], ["Co", "2a", 0, 0, 0.25], ["Al", "2c", 0.5, 0.5, 0.25]], "relaxed_in": "r²SCAN", "starting_structure": "a calculated one from the Alexandria database"}, "values": {"plasma_frequency_eV": 2.64, "rms_fermi_velocity_1e5_m_per_s": 2.18, "resistivity_times_mean_free_path_1e-16_ohm_m2": 17.2, "lowest_plasma_frequency_eV": 2.54, "highest_plasma_frequency_eV": 2.83, "resistivity_times_mean_free_path_along_best_axis_1e-16_ohm_m2": 15.5, "resistivity_times_mean_free_path_along_worst_axis_1e-16_ohm_m2": 18.2}, "ground_state": {"method": "r²SCAN", "program": "dft", "energy_above_hull_meV_per_atom": 53, "magnetic_order": "none"}, "notes_on_the_results": {"notes": ["The plasma frequency is 2.54 eV in the ab plane and 2.83 along c, with a root mean square of 2.64. On their own k-mesh, these sums have 0.92 states per eV and atom at the Fermi level.", "The resistivity times λ is 18.2 × 10⁻¹⁶ Ω m² in the ab plane and 15.5 along c, with a harmonic mean of 17.2."]}, "run_times": {"this_property": ["r²SCAN single point with band energies (12 atoms, 250 k-points, bands at 48 k-points): 13 s on 4 vCPUs (AMD EPYC).", "r²SCAN single point with band energies, 6 runs (12 atoms, 250 k-points): from 9 s (bands at 115 k-points) to 24 s (bands at 684 k-points) on 16 vCPUs (AMD EPYC), summing to 91 s.", "BoltzTraP2, band interpolation and Boltzmann transport, 4 runs (12 atoms, 10 bands): from 3 s (48 irreducible k-points) to 6 s (684 irreducible k-points) on 4 vCPUs (AMD EPYC), summing to 17 s.", "Together these used 26 vCPU-minutes."]}}